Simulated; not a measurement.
{"formula": "Sr3Ga2Al3", "space_group": "P6_3/mmc", "property": "relaxed structure and formation energy", "method": {"name": "r²SCAN", "program": "dft", "known_error": "On alloys and other crystals with few anions or none in our tests, it missed measured formation enthalpies by 0.05 eV per atom and volumes by 1.5% on average. Its competing phases and elements may have used any of our builds. Put on one zero, their energies agreed within 0.13 meV per atom in nine of ten, but about one magnetic run in fifty ended in another state."}, "notes": ["A learned potential took the relaxation's first steps, and DFT finished it. No distortion of lower symmetry was looked for, except any that an order of spins or orbitals brings, so the crystal may be unstable against one.", "The hull is built from a list of measured and predicted phases of these elements, in the same method. Most of those were relaxed by a learned potential and then loosely by DFT, which in a few left the potential's cell as it was.", "The states at the Fermi level are averaged over about 0.1 eV.", "A label such as Sr1 counts that element's sites, in the structure's order.", "The formation energy is relative to fcc Sr (ferromagnetic in r²SCAN, unlike the real metal; the moments lower that metal by about 8 meV per Sr atom), α-Ga and fcc Al.", "Our list of phases has no other structure of this formula, so none was compared."], "values": {"formation_energy_eV_per_atom": -0.426, "energy_above_hull_meV_per_atom": 0, "cohesive_energy_eV_per_atom": 3.16, "band_gap_eV": 0.0, "states_at_fermi_level_per_eV_per_atom": 0.38, "unenhanced_sommerfeld_coefficient_mJ_per_K2_per_mol_of_atoms": 0.9, "density_g_per_cm3": 3.95, "volume_Å3_per_atom": 25.42, "magnetic_order": "none", "dimensions_of_bonding": 3, "is_polar": false, "nearest_neighbours_Å": {"Ga–Al": 2.69, "Sr–Ga": 3.25}, "neighbours": {"Sr1": "6 Ga at 3.63 Å, 6 Sr at 3.74 Å and 6 Al at 3.94 Å", "Sr2": "4 Ga (1 at 3.25 and 3 at 3.31 Å), 6 Al at 3.40 Å and 4 Sr (1 at 3.68 and 3 at 3.74 Å)", "Ga": "3 Al at 2.69 Å and 7 Sr (1 at 3.25, 3 at 3.31 and 3 at 3.63 Å)", "Al": "2 Ga at 2.69 Å, 4 Al (2 at 2.80 and 2 at 2.92 Å) and 6 Sr (4 at 3.40 and 2 at 3.94 Å) [icosahedron]"}, "lowest_mixture_of_other_formulas": [{"formula": "SrGaAl", "space_group": "P-6m2", "share_of_atoms": 0.617, "formation_energy_eV_per_atom": -0.458, "structure_is_from": "the Materials Project"}, {"formula": "Sr7Al10", "space_group": "R-3m", "share_of_atoms": 0.288, "formation_energy_eV_per_atom": -0.29, "structure_is_by_analogy": true}, {"formula": "Sr8Ga7", "space_group": "P2_13", "share_of_atoms": 0.095, "formation_energy_eV_per_atom": -0.481, "structure_is_from": "the Materials Project"}], "energy_above_that_mixture_meV_per_atom": -14}, "structure": {"cell": {"a": 5.719, "c": 14.356}, "sites": [["Sr", "2a", 0, 0, 0], ["Sr", "4f", "1/3", "2/3", 0.1219], ["Ga", "4f", "1/3", "2/3", 0.6045], ["Al", "6h", 0.8371, 0.6742, 0.25]], "relaxed_in": "r²SCAN", "before_relaxation": {"source": "a calculated one, made by putting other elements into a structure from the Materials Project or the Crystallography Open Database and relaxing it with the learned potential PET-OMat", "space_group": "P6_3/mmc", "cell": {"a": 5.796, "c": 14.276}, "sites": [["Sr", "2a", 0, 0, 0], ["Sr", "4f", "1/3", "2/3", 0.1232], ["Ga", "4f", "1/3", "2/3", 0.6041], ["Al", "6h", 0.8397, 0.6794, 0.25]]}}, "notes_on_the_results": {"notes": ["The relaxed crystal is itself among the listed phases, one built by analogy with a form of Ba₃Ga₂Al₃.", "No moments survive from a start with parallel spins."]}, "run_times": {"relaxation_and_ground_state": ["The learned potential PET-MAD, first guess at the structure, which DFT may not use (16 atoms): 15 s on 4 vCPUs (AMD EPYC).", "r²SCAN single point, 3 runs (16 atoms): from 10 s (108 k-points, light settings) to 19 s (32 k-points, spin-polarised) on 4 vCPUs (AMD EPYC), summing to 45 s.", "r²SCAN single point (16 atoms, 324 k-points): 8 s on 16 vCPUs (AMD EPYC).", "r²SCAN relaxation, 2 runs (16 atoms): 9 s (147 k-points, 5 steps) and 14 s (324 k-points, 4 steps) on 16 vCPUs (AMD EPYC).", "r²SCAN single point with band energies (16 atoms, 147 k-points, bands at 71 k-points): 16 s on 16 vCPUs (AMD EPYC).", "Together these used 17 vCPU-minutes."]}}